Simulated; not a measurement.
{"formula": "Pd5Te", "space_group": "C2/m", "property": "orbital make-up of the electronic states", "method": {"name": "r²SCAN, with Löwdin's projections of the states", "program": "our DFT code", "known_error": "In our tests on 61 crystals, our DFT code and VASP agreed within 0.05 eV on a centre and 1 point on a share nine times in ten, but another choice of orbitals often changes a share by 10 to 60% of itself, and typically moves a centre by 0.1 eV, or by 0.3 for an early metal's d and 0.7 for a metal's p."}, "notes": ["Our DFT code projects the states on free atoms' orbitals, made orthogonal by Löwdin's method, and our own script averages over energy, so counts and shares are approximate.", "A shell's centre is the mean energy of the middle 80% of its filled states, over all its element's atoms, and its marks are the means around their 10% and 90% points. Its count includes its share of the bonds, so a formally empty shell has one too.", "Energies are from the Fermi level, and states are counted down to −12 eV, or −17 for Te 5s and Te 5p. A shell may have gaps between its marks, so its centre is a mean and needn't be a level. Weight in a distant band can pull a mark far out, and the centre too.", "Densities of states are of both spins, and are converged to about 5%, except beside narrow peaks and in dips. Those at the Fermi level are averaged over about 0.1 eV, so beside a steep edge they take in its tail.", "The rest of the states lies in shells that aren't named, such as most elements' outer s, or in no orbital, as between the atoms. Most metals' empty p shells aren't projected on, so their neighbours' counts and shares take in part of that weight.", "These states are calculated without spin–orbit coupling, which would split Te 5p."], "values": {"filled_shells": {"Pd 4d": {"electrons_per_atom": 9.3, "centre_eV": -2.66, "lower_mark_eV": -4.6, "upper_mark_eV": -0.9}, "Te 5s": {"electrons_per_atom": 1.7, "centre_eV": -13.02, "lower_mark_eV": -13.6, "upper_mark_eV": -5.4}, "Te 5p": {"electrons_per_atom": 3.8, "centre_eV": -5.64, "lower_mark_eV": -6.9, "upper_mark_eV": -1.5}}, "states_at_the_fermi_level_per_eV_per_atom": 0.52, "mean_states_per_eV_per_atom_in_ranges_from_the_fermi_level": {"−1.5 to 0 eV": 1.31, "−0.3 to 0 eV": 0.53, "0 to 0.3 eV": 0.47, "0 to 1.5 eV": 0.37}, "shares_at_the_fermi_level_percent": {"Pd 4d": 68, "Te 5p": 15, "Te 5s": 4, "the rest": 13}, "states_at_the_fermi_level_per_eV_per_atom_of_its_element": {"Pd 4d": 0.43, "Te 5s": 0.12, "Te 5p": 0.47}}, "structure": {"cell": {"a": 5.703, "b": 7.963, "c": 8.637, "beta": 96.82}, "sites": [["Pd", "4g", 0, 0.1981, 0], ["Pd", "4i", 0.2578, 0, 0.5137], ["Pd", "4i", 0.3336, 0, 0.8524], ["Pd", "8j", 0.0233, 0.2393, 0.6678], ["Te", "4i", 0.2334, 0, 0.2095]], "relaxed_in": "r²SCAN", "starting_structure": "a calculated one, made by putting other elements into a structure from the Materials Project or the Crystallography Open Database and relaxing it with the learned potential PET-OMat"}, "ground_state": {"method": "r²SCAN", "program": "our DFT code", "energy_above_hull_meV_per_atom": 0, "magnetic_order": "none"}, "notes_on_the_results": {"notes": ["Within 1.5 eV of the Fermi level the density of states, per eV and atom and averaged over about 0.1 eV, is highest (1.87) at −1.25 eV. Within 1.5 eV of the Fermi level it is lowest (0.23) at the upper end of that range.", "The remaining notes are on the crystal's structure and ground state.", "An estimate puts this formula's other structure higher. It rests on a stored DFT result in VASP's r²SCAN, shifted by a fit to the scale of our DFT code's r²SCAN. Only the shift depends on a structure that a learned potential relaxed."]}, "run_times": {"this_property": ["Our DFT code, r²SCAN single point with density of states (12 atoms, 256 k-points, 1,568-point k-mesh for the density of states): 45 s on 16 vCPUs (AMD EPYC)."]}}